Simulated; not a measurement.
{"formula": "CsGdCdSe3", "space_group": "Cmcm", "property": "formation and cohesive energy", "units": {"formation energy": "eV per atom", "cohesive energy": "eV per atom"}, "notes": ["The measured volume is a single paper's, mostly at room temperature, and other papers' can differ from it by 1 or 2%.", "These energies are for 0 K, without zero-point motion, and without spin–orbit coupling unless their method names it.", "The starting structure is a measured one from the Crystallography Open Database, with 12 atoms in the primitive cell.", "Each ground state has the lowest of a few collinear magnetic orders, which needn't be the real crystal's.", "A method without structure_from relaxed the crystal itself. Its time sums all of its runs on this crystal, with any search of magnetic orders. A method with structure_from starts from that ground state, whose runs its time leaves out, and so does one with relaxed_again_from, which then relaxes the crystal by its own method. Runs on elements and free atoms, which many crystals share, are mostly left out too. Machines differ, so like runs' times can differ severalfold. K-points are counted before symmetry."], "calculated": {"the local density approximation": [{"method": "LDA", "program": "our DFT code", "notes": ["Its PAW files were made for PBE, and in tests two programs' LDA formation energies typically differed by 0.01 eV per atom, and by 0.02 in oxides."], "values": {"formation energy": -1.384}, "volume_above_measured_percent": -6.6, "magnetic_order": "antiferromagnetic", "vCPU_hours": 0.72, "longest_run": "Our DFT code, LDA single point with band energies (24 atoms, 72 k-points, bands at 68 k-points, spin-polarised): 52 s on 16 vCPUs (AMD EPYC)", "notes_on_the_results": {"notes": ["Its formation energy is from bcc Cs (space group Im-3m), hcp Gd (space group P6_3/mmc, antiferromagnetic in LDA, unlike the real metal), hcp Cd (space group P6_3/mmc) and trigonal Se (space group P3_121)."]}}], "GGAs": [{"method": "AM05", "program": "VASP 6.6.1", "values": {"formation energy": -1.366}, "volume_above_measured_percent": 1.7, "magnetic_order": "antiferromagnetic", "notes_on_the_results": {"notes": ["Its formation energy is from bcc Cs (space group Im-3m), hcp Gd (space group P6_3/mmc, antiferromagnetic in AM05, unlike the real metal), hcp Cd (space group P6_3/mmc) and trigonal Se (space group P3_121)."]}}, {"method": "BLYP", "program": "our DFT code", "values": {"formation energy": -1.433}, "volume_above_measured_percent": 14.5, "magnetic_order": "antiferromagnetic", "vCPU_hours": 1.3, "longest_run": "Our DFT code, BLYP single point with band energies (24 atoms, 72 k-points, bands at 54 k-points, spin-polarised): 75 s on 16 vCPUs (AMD EPYC)", "notes_on_the_results": {"notes": ["Its formation energy is from bcc Cs (space group Im-3m), hcp Gd (space group P6_3/mmc, antiferromagnetic in BLYP, unlike the real metal), hcp Cd (space group P6_3/mmc) and trigonal Se (space group P3_121)."]}}, {"method": "PBE", "program": "VASP 6.6.1", "values": {"formation energy": -1.388}, "volume_above_measured_percent": 6.2, "magnetic_order": "antiferromagnetic", "notes_on_the_results": {"notes": ["Its formation energy is from bcc Cs (space group Im-3m), hcp Gd (space group P6_3/mmc, antiferromagnetic in PBE, unlike the real metal), hcp Cd (space group P6_3/mmc) and trigonal Se (space group P3_121)."]}}, {"method": "PBE", "program": "our DFT code", "values": {"formation energy": -1.388}, "volume_above_measured_percent": 6.0, "magnetic_order": "antiferromagnetic", "vCPU_hours": 1.0, "longest_run": "Our DFT code, PBE single point with band energies (24 atoms, 72 k-points, bands at 62 k-points, spin-polarised): 80 s on 16 vCPUs (AMD EPYC)", "notes_on_the_results": {"notes": ["Its formation energy is from bcc Cs (space group Im-3m), hcp Gd (space group P6_3/mmc, antiferromagnetic in PBE, unlike the real metal), hcp Cd (space group P6_3/mmc) and trigonal Se (space group P3_121)."]}}, {"method": "PBEsol", "program": "our DFT code", "values": {"formation energy": -1.374}, "volume_above_measured_percent": -1.6, "magnetic_order": "antiferromagnetic", "vCPU_hours": 1.5, "longest_run": "Our DFT code, PBEsol single point with band energies (24 atoms, 72 k-points, bands at 50 k-points, spin-polarised): 2.8 min on 16 vCPUs (Intel Xeon)", "notes_on_the_results": {"notes": ["Its formation energy is from bcc Cs (space group Im-3m), hcp Gd (space group P6_3/mmc, antiferromagnetic in PBEsol, unlike the real metal), hcp Cd (space group P6_3/mmc) and trigonal Se (space group P3_121)."]}}, {"method": "PBEsol", "program": "VASP 6.6.1", "values": {"formation energy": -1.373}, "volume_above_measured_percent": -1.5, "magnetic_order": "antiferromagnetic", "notes_on_the_results": {"notes": ["Its formation energy is from bcc Cs (space group Im-3m), hcp Gd (space group P6_3/mmc, antiferromagnetic in PBEsol, unlike the real metal), hcp Cd (space group P6_3/mmc) and trigonal Se (space group P3_121)."]}}, {"method": "revPBE", "program": "our DFT code", "values": {"formation energy": -1.357}, "volume_above_measured_percent": 11.9, "magnetic_order": "antiferromagnetic", "vCPU_hours": 1.6, "longest_run": "Our DFT code, revPBE relaxation (24 atoms, 72 k-points, spin-polarised, 2 steps): 2.3 min on 16 vCPUs (Intel Xeon)"}, {"method": "RPBE", "program": "our DFT code", "values": {"formation energy": -1.35}, "volume_above_measured_percent": 13.6, "magnetic_order": "antiferromagnetic", "vCPU_hours": 2.0, "longest_run": "Our DFT code, RPBE single point with band energies (24 atoms, 72 k-points, bands at 54 k-points, spin-polarised): 2.7 min on 16 vCPUs (Intel Xeon)"}], "GGAs with dispersion forces": [{"method": "BEEF-vdW", "program": "VASP 6.6.1", "values": {"formation energy": -1.409}, "volume_above_measured_percent": 8.4, "magnetic_order": "antiferromagnetic", "notes_on_the_results": {"notes": ["Its formation energy is from bcc Cs (space group Im-3m), hcp Gd (space group P6_3/mmc, antiferromagnetic in BEEF-vdW, unlike the real metal), hcp Cd (space group P6_3/mmc) and trigonal Se (space group P3_121)."]}}, {"method": "optB86b-vdW", "program": "VASP 6.6.1", "values": {"formation energy": -1.415}, "volume_above_measured_percent": -0.4, "magnetic_order": "antiferromagnetic", "notes_on_the_results": {"notes": ["Its formation energy is from bcc Cs (space group Im-3m), hcp Gd (space group P6_3/mmc, antiferromagnetic in optB86b-vdW, unlike the real metal), hcp Cd (space group P6_3/mmc) and trigonal Se (space group P3_121)."]}}, {"method": "optB88-vdW", "program": "VASP 6.6.1", "values": {"formation energy": -1.447}, "volume_above_measured_percent": 1.4, "magnetic_order": "antiferromagnetic", "notes_on_the_results": {"notes": ["Its formation energy is from bcc Cs (space group Im-3m), hcp Gd (space group P6_3/mmc, antiferromagnetic in optB88-vdW, unlike the real metal), hcp Cd (space group P6_3/mmc) and trigonal Se (space group P3_121)."]}}, {"method": "PBE+D3", "program": "our DFT code", "values": {"formation energy": -1.378}, "volume_above_measured_percent": -0.8, "magnetic_order": "antiferromagnetic", "vCPU_hours": 1.2, "longest_run": "Our DFT code, PBE+D3 single point (24 atoms, 72 k-points, spin-polarised): 69 s on 16 vCPUs (Intel Xeon)", "notes_on_the_results": {"notes": ["Its formation energy is from bcc Cs (space group Im-3m), hcp Gd (space group P6_3/mmc, antiferromagnetic in PBE+D3, unlike the real metal), hcp Cd (space group P6_3/mmc) and trigonal Se (space group P3_121)."]}}, {"method": "rev-vdW-DF2", "program": "VASP 6.6.1", "values": {"formation energy": -1.403}, "volume_above_measured_percent": 0.1, "magnetic_order": "antiferromagnetic", "notes_on_the_results": {"notes": ["Its formation energy is from bcc Cs (space group Im-3m), hcp Gd (space group P6_3/mmc, antiferromagnetic in rev-vdW-DF2, unlike the real metal), hcp Cd (space group P6_3/mmc) and trigonal Se (space group P3_121)."]}}, {"method": "revPBE+D3", "program": "our DFT code", "values": {"formation energy": -1.354}, "volume_above_measured_percent": -1.2, "magnetic_order": "antiferromagnetic", "vCPU_hours": 0.81, "longest_run": "Our DFT code, revPBE+D3 single point with band energies (24 atoms, 72 k-points, bands at 50 k-points, spin-polarised): 49 s on 16 vCPUs (AMD EPYC)", "notes_on_the_results": {"notes": ["Its formation energy is from bcc Cs (space group Im-3m), hcp Gd (space group P6_3/mmc, antiferromagnetic in revPBE+D3, unlike the real metal), hcp Cd (space group P6_3/mmc) and trigonal Se (space group P3_121)."]}}, {"method": "rVV10", "program": "VASP 6.6.1", "values": {"formation energy": -1.375}, "volume_above_measured_percent": 2.5, "magnetic_order": "antiferromagnetic", "notes_on_the_results": {"notes": ["Its formation energy is from bcc Cs (space group Im-3m), hcp Gd (space group P6_3/mmc, antiferromagnetic in rVV10, unlike the real metal), hcp Cd (space group P6_3/mmc) and trigonal Se (space group P3_121)."]}}, {"method": "vdW-DF-cx", "program": "VASP 6.6.1", "values": {"formation energy": -1.4}, "volume_above_measured_percent": -1.6, "magnetic_order": "antiferromagnetic", "notes_on_the_results": {"notes": ["Its formation energy is from bcc Cs (space group Im-3m), hcp Gd (space group P6_3/mmc, antiferromagnetic in vdW-DF-cx, unlike the real metal), hcp Cd (space group P6_3/mmc) and trigonal Se (space group P3_121)."]}}, {"method": "vdW-DF2", "program": "VASP 6.6.1", "values": {"formation energy": -1.429}, "volume_above_measured_percent": 11.4, "magnetic_order": "antiferromagnetic", "notes_on_the_results": {"notes": ["Its formation energy is from bcc Cs (space group Im-3m), hcp Gd (space group P6_3/mmc, antiferromagnetic in vdW-DF2, unlike the real metal), hcp Cd (space group P6_3/mmc) and trigonal Se (space group P3_121)."]}}, {"method": "vdW-DF3-opt2", "program": "VASP 6.6.1", "values": {"formation energy": -1.399}, "volume_above_measured_percent": -0.9, "magnetic_order": "antiferromagnetic", "notes_on_the_results": {"notes": ["Its formation energy is from bcc Cs (space group Im-3m), hcp Gd (space group P6_3/mmc, antiferromagnetic in vdW-DF3-opt2, unlike the real metal), hcp Cd (space group P6_3/mmc) and trigonal Se (space group P3_121)."]}}], "meta-GGAs": [{"method": "LAK", "program": "VASP 6.6.1", "values": {"formation energy": -1.553}, "volume_above_measured_percent": 6.6, "magnetic_order": "antiferromagnetic"}, {"method": "r²SCAN", "program": "our DFT code", "values": {"formation energy": -1.597, "cohesive energy": 3.82}, "volume_above_measured_percent": 3.4, "magnetic_order": "antiferromagnetic", "vCPU_hours": 1.7, "longest_run": "Our DFT code, r²SCAN single point with band energies (24 atoms, 72 k-points, bands at 62 k-points, spin-polarised): 95 s on 16 vCPUs (AMD EPYC)"}, {"method": "r²SCAN", "program": "VASP 6.6.1", "values": {"formation energy": -1.599, "cohesive energy": 3.83}, "volume_above_measured_percent": 3.4, "magnetic_order": "antiferromagnetic"}, {"method": "r²SCAN+D3", "program": "our DFT code", "values": {"formation energy": -1.597}, "volume_above_measured_percent": 0.2, "magnetic_order": "antiferromagnetic", "vCPU_hours": 1.3, "longest_run": "Our DFT code, r²SCAN+D3 single point with band energies (24 atoms, 72 k-points, bands at 50 k-points, spin-polarised): 69 s on 16 vCPUs (AMD EPYC)"}, {"method": "r²SCAN+D4", "program": "our DFT code", "values": {"formation energy": -1.588}, "volume_above_measured_percent": 1.5, "magnetic_order": "antiferromagnetic", "vCPU_hours": 2.4, "longest_run": "Our DFT code, r²SCAN+D4 single point with band energies (24 atoms, 72 k-points, bands at 62 k-points, spin-polarised): 4.2 min on 16 vCPUs (Intel Xeon)"}, {"method": "r²SCAN+rVV10", "program": "our DFT code", "values": {"formation energy": -1.595, "cohesive energy": 4.01}, "volume_above_measured_percent": -0.1, "magnetic_order": "antiferromagnetic", "vCPU_hours": 1.8, "longest_run": "Our DFT code, r²SCAN+rVV10 single point with band energies (24 atoms, 72 k-points, bands at 29 k-points, spin-polarised): 1.7 min on 16 vCPUs (Intel Xeon)"}], "hybrid functionals": [{"method": "B3LYP", "program": "our DFT code", "values": {"formation energy": -1.588}, "volume_above_measured_percent": 11.2, "magnetic_order": "antiferromagnetic", "vCPU_hours": 8.6, "longest_run": "Our DFT code, B3LYP single point (24 atoms, 8 k-points, spin-polarised): 6.4 min on 32 vCPUs (Intel Xeon)"}, {"method": "HSE06", "program": "our DFT code", "values": {"formation energy": -1.536}, "volume_above_measured_percent": 4.7, "magnetic_order": "antiferromagnetic", "vCPU_hours": 8.0, "longest_run": "Our DFT code, HSE06 single point (24 atoms, 8 k-points, spin-polarised): 4.9 min on 32 vCPUs (AMD EPYC)"}, {"method": "HSE06+D3", "program": "our DFT code", "values": {"formation energy": -1.564}, "volume_above_measured_percent": -4.4, "magnetic_order": "antiferromagnetic", "vCPU_hours": 15, "longest_run": "Our DFT code, HSE06+D3 single point (24 atoms, 8 k-points, spin-polarised): 16 min on 32 vCPUs (AMD EPYC)"}, {"method": "HSEsol", "program": "our DFT code", "values": {"formation energy": -1.545}, "volume_above_measured_percent": -0.6, "magnetic_order": "antiferromagnetic", "vCPU_hours": 32, "longest_run": "Our DFT code, HSEsol relaxation (24 atoms, 8 k-points, spin-polarised, 6 steps): 21 min on 32 vCPUs (AMD EPYC)"}, {"method": "PBE0", "program": "our DFT code", "values": {"formation energy": -1.553}, "volume_above_measured_percent": 4.4, "magnetic_order": "antiferromagnetic", "vCPU_hours": 13, "longest_run": "Our DFT code, PBE0 single point (24 atoms, 8 k-points, spin-polarised): 13 min on 32 vCPUs (Intel Xeon)"}, {"method": "r²SCAN0", "program": "our DFT code", "values": {"formation energy": -1.686}, "volume_above_measured_percent": 3.2, "magnetic_order": "antiferromagnetic", "vCPU_hours": 10, "longest_run": "Our DFT code, r²SCAN0 single point (24 atoms, 8 k-points, spin-polarised): 5.6 min on 32 vCPUs (AMD EPYC)", "notes_on_the_results": {"notes": ["Its formation energy is from bcc Cs (space group Im-3m), hcp Gd (space group P6_3/mmc, antiferromagnetic in the lowest state that our search found in r²SCAN0, unlike the real metal), hcp Cd (space group P6_3/mmc) and trigonal Se (space group P3_121)."]}}, {"method": "r²SCANh", "program": "our DFT code", "values": {"formation energy": -1.634}, "volume_above_measured_percent": 3.3, "magnetic_order": "antiferromagnetic", "vCPU_hours": 9.8, "longest_run": "Our DFT code, r²SCANh single point (24 atoms, 8 k-points, spin-polarised): 4.8 min on 32 vCPUs (AMD EPYC)"}]}, "without_a_value": [{"methods": ["r²SCAN in ABINIT"], "why": "It gave no result. The electrons did not reach self-consistency."}, {"methods": ["SCAN in VASP"], "why": "Our set-up doesn't run it."}, {"methods": ["revTPSS in VASP"], "why": "Our set-up doesn't run it."}, {"methods": ["MS2 in VASP"], "why": "Our set-up doesn't run it."}, {"methods": ["r²SCAN-L in VASP"], "why": "Our set-up doesn't run it."}, {"methods": ["OFR2 in VASP"], "why": "Our set-up doesn't run it."}]}